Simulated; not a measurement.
{"formula": "Sc2TiPd3", "space_group": "Cmmm", "property": "plasma frequency and Fermi velocity", "method": {"name": "r²SCAN", "program": "The DFT code and BoltzTraP2 26.3.1", "known_error": "In our tests on 28 metals, its plasma frequencies missed the measured ones by 13% in the median and were mostly too high, most of all in the magnets Fe and FeSn, at 1.7 and 2.6 times the measured."}, "notes": ["BoltzTraP2 interpolated the bands from 2222 irreducible k-points. The sums over the Fermi surface are at 300 K, without spin–orbit coupling. The plasma frequency is Drude's, unscreened. All electrons are taken to have one mean free path λ, which isn't calculated. Correlations that make electrons heavier are left out."], "values": {"plasma_frequency_eV": 4.47, "rms_fermi_velocity_1e5_m_per_s": 4.38, "resistivity_times_mean_free_path_1e-16_ohm_m2": 11.8, "lowest_plasma_frequency_eV": 3.18, "highest_plasma_frequency_eV": 5.52, "resistivity_times_mean_free_path_along_best_axis_1e-16_ohm_m2": 8.77, "resistivity_times_mean_free_path_along_worst_axis_1e-16_ohm_m2": 19.9}, "structure": {"cell": {"a": 4.539, "b": 14.317, "c": 3.198}, "sites": [["Sc", "4i", 0, 0.3301, 0], ["Ti", "2a", 0, 0, 0], ["Pd", "2c", 0.5, 0, 0.5], ["Pd", "4j", 0, 0.1446, 0.5]], "relaxed_in": "r²SCAN", "starting_structure": "a calculated one from the Alexandria database"}, "ground_state": {"method": "r²SCAN", "program": "dft", "energy_above_hull_meV_per_atom": 49, "magnetic_order": "none"}, "notes_on_the_results": {"notes": ["The plasma frequency is 5.52 eV along c, 4.39 along a and 3.18 along b, with a root mean square of 4.47. On their own k-mesh, these sums have 0.69 states per eV and atom at the Fermi level.", "The resistivity times λ is 8.77 × 10⁻¹⁶ Ω m² along c, 11.0 along a and 19.9 along b, with a harmonic mean of 11.8."]}, "run_times": {"this_property": ["r²SCAN single point with band energies (6 atoms, 432 k-points, bands at 132 k-points): 12 s on 4 vCPUs (AMD EPYC).", "r²SCAN single point with band energies, 7 runs (6 atoms, 432 k-points): from 6 s (bands at 336 k-points) to 15 s (bands at 1,111 k-points) on 16 vCPUs (AMD EPYC), summing to 67 s.", "BoltzTraP2, band interpolation and Boltzmann transport, 4 runs (6 atoms, 6 bands): from 7 s (132 irreducible k-points) to 29 s (2,222 irreducible k-points) on 4 vCPUs (AMD EPYC), summing to 54 s.", "Together these used 22 vCPU-minutes."]}}